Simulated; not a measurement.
{"formula": "KAlPo2", "space_group": "I4/mcm", "property": "relaxed structure and formation energy", "method": {"name": "r²SCAN+rVV10", "program": "our DFT code", "known_error": "On compounds with a large volume per atom in our tests, it missed measured formation enthalpies by 0.06 eV per atom and volumes by 1.7% on average."}, "notes": ["A learned potential took the relaxation's first steps, and DFT finished it. No distortion of lower symmetry was looked for, except any that an order of spins or orbitals brings, so the crystal may be unstable against one.", "The values with spin–orbit coupling rest on a further run, with no atom moved. All the others leave it out. In our tests on six compounds, our DFT code and VASP differed by 0.01 eV per atom on average in the coupling's effect on the formation energy.", "The hull is built from a list of measured and predicted phases of these elements, in the same method. Most of those were relaxed by a learned potential and then loosely by DFT, which in a few left the potential's cell as it was.", "Without spin–orbit coupling, which lowers free atoms of Tl, Pb, Bi and Po, the cohesive energy is too high.", "The density takes Po's mass number as 209.", "The formation energy is relative to bcc K, fcc Al and simple cubic Po.", "Nearly all the compounds of Po from which the hull is built are copies of like elements' compounds, so a missing competing phase is likelier than usual.", "Polonium has no stable isotope, so this crystal is radioactive.", "Without spin–orbit coupling, the gap in r²SCAN+rVV10 of a compound of Pb, Bi or Po can be far wider than the real one, as it is in PbTe and Bi₂Te₃.", "With spin–orbit coupling a gap in r²SCAN+rVV10 is usually too narrow, so it needn't be nearer the real one than the gap without."], "values": {"formation_energy_eV_per_atom": -0.716, "energy_above_hull_meV_per_atom": 0, "cohesive_energy_eV_per_atom": 3.11, "band_gap_eV": 1.63, "gap_is_direct": false, "least_direct_gap_eV": 1.73, "density_g_per_cm3": 5.9, "volume_Å3_per_atom": 34.08, "magnetic_order": "none", "formation_energy_with_spin_orbit_eV_per_atom": -0.618, "band_gap_with_spin_orbit_eV": 1.08, "least_direct_gap_with_spin_orbit_eV": 1.47, "dimensions_of_bonding": 3, "is_polar": false, "nearest_neighbours_Å": {"Al–Po": 2.75, "K–K": 3.56}, "neighbours": {"K": "2 K at 3.56 Å and 8 Po at 3.71 Å", "Al": "4 Po at 2.75 Å [tetrahedron, angles 99 to 115°]", "Po": "2 Al at 2.75 Å (81° apart) and 4 K at 3.71 Å"}, "shortest_distances_of_other_pairs_Å": {"Al–Al": 3.56}, "lowest_mixture_of_other_formulas": [{"formula": "K3AlPo3", "space_group": "P2_1/c", "share_of_atoms": 0.583, "formation_energy_eV_per_atom": -0.905, "structure_is_by_analogy": true}, {"formula": "Al2Po3", "space_group": "P2_1/c", "share_of_atoms": 0.417, "formation_energy_eV_per_atom": -0.274, "structure_is_by_analogy": true}], "energy_above_that_mixture_meV_per_atom": -74}, "structure": {"cell": {"a": 8.757, "c": 7.111}, "sites": [["K", "4a", 0, 0, 0.25], ["Al", "4b", 0, 0.5, 0.25], ["Po", "8h", 0.1693, 0.6693, 0]], "relaxed_in": "r²SCAN+rVV10", "before_relaxation": {"source": "a guess, made by putting other elements into another crystal's structure, with its cell estimated from like compounds, by learned potentials and a fit to DFT's volumes", "space_group": "I4/mcm", "cell": {"a": 8.875, "c": 7.111}, "sites": [["K", "4a", 0, 0, 0.25], ["Al", "4b", 0, 0.5, 0.25], ["Po", "8h", 0.1666, 0.6666, 0]]}}, "notes_on_the_results": {"notes": ["Another structure of this formula, one built by analogy with a form of KAlTe₂, in space group C2/c, lies 31 meV per atom above the crystal.", "The relaxed crystal is itself among the listed phases, one built by analogy with a form of KAlTe₂.", "No moments survive from a start with parallel spins.", "The band gap is indirect, from a point near k = (0.25, 0.25, 0) to the zone-boundary point k = (1, 0, 0). The least direct gap lies at the zone-boundary point k = (1, 0, 0). Here k is in the reciprocal axes of the conventional cell."]}, "run_times": {"relaxation_and_ground_state": ["The learned potential PET-MAD, first guess at the structure, which DFT may not use (8 atoms): 14 s on 4 vCPUs (AMD EPYC).", "Our DFT code, r²SCAN+rVV10 single point, 3 runs (8 atoms): from 14 s (3×3×3 k-mesh) to 56 s (32 k-points, spin-polarised) on 4 vCPUs (Intel Xeon), summing to 99 s.", "Our DFT code, r²SCAN+rVV10 relaxation (8 atoms, 32 k-points, 16 steps): 6.6 min on 4 vCPUs (Intel Xeon).", "Our DFT code, r²SCAN+rVV10 single point with band energies, 2 runs (8 atoms, 32 k-points): 17 s (bands at 12 k-points) and 26 s (bands at 36 k-points) on 4 vCPUs (Intel Xeon).", "Our DFT code, r²SCAN+rVV10+SOC single point with band energies, 2 runs (8 atoms, 3×3×3 k-mesh): 28 s (bands at 7 k-points) and 3.1 min (with a search for the band edges over many further k-points) on 16 vCPUs (Intel Xeon).", "Together these used 95 vCPU-minutes."]}}